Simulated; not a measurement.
{"formula": "Ba2La2ZnW2O12", "space_group": "R-3", "property": "Seebeck coefficient against doping and temperature", "of": {"carriers": "holes"}, "method": {"name": "Boltzmann equation at a constant relaxation time, on HSE06's bands with spin–orbit coupling, as our own script fitted them to its levels and r²SCAN's", "program": "The DFT code and BoltzTraP2 26.3.1", "known_error": "In our only tests with gaps over 1 eV in r²SCAN, on three oxides and TiCoSb, whose gaps reach 2.2 eV, it fell short of all 14 measured coefficients, typically by a third. Our checks add no k-points between the lines that a note describes, so a value can occasionally be off by several times what they show, above all where many bands cross near an edge, as in a supercell."}, "notes": ["Each mass is that of one parabolic band with as many holes and the same conductivity or Seebeck coefficient.", "The values without an axis are for grains of all orientations side by side.", "While one sign of carrier conducts, the coefficient depends on how the relaxation time changes with energy, and not on its length. The second set of values has scattering in proportion to the density of states, which in doped crystals missed measurements by more, nearly always falling short, and sometimes had the wrong sign.", "Doping only moves the Fermi level in the static crystal's bands, which is crude at 10²¹ per cm³. Phonon drag and polarons are left out, and whether the crystal can be so doped or so heated isn't calculated.", "The remaining notes are on the crystal's structure and ground state.", "In a wide-gap oxide of Ti, V, Nb, Ta, Mo or W, the gap in r²SCAN is typically 0 to 15% below the measured edge of absorption, by our tests."], "caution": "Some of these results are doubtful; see the notes after them.", "values": {"net_doping_per_cm3": [1e+18, 1e+19, 1e+20, 1e+21], "seebeck_coefficient_microvolt_per_K": {"300 K": [724, 526, 328, 138], "600 K": [794, 596, 398, 202], "900 K": [829, 630, 432, 234]}, "seebeck_coefficient_with_scattering_by_density_of_states_microvolt_per_K": {"300 K": [683, 484, 287, 101], "600 K": [767, 569, 371, 178], "900 K": [811, 612, 414, 218]}, "seebeck_coefficient_by_axis_microvolt_per_K": {"a": {"300 K": [724, 525, 328, 137], "600 K": [794, 595, 397, 201], "900 K": [828, 630, 431, 233]}, "c": {"300 K": [735, 537, 342, 174], "600 K": [821, 623, 425, 230], "900 K": [858, 660, 462, 264]}}, "conductivity_over_relaxation_time_1e18_per_ohm_m_s": {"300 K": [0.0078, 0.078, 0.76, 6.1], "600 K": [0.0045, 0.045, 0.44, 3.9], "900 K": [0.0032, 0.032, 0.32, 2.9]}, "conductivity_over_relaxation_time_by_axis_1e18_per_ohm_m_s": {"a": {"300 K": [0.011, 0.11, 1.1, 8.9], "600 K": [0.0065, 0.065, 0.64, 5.7], "900 K": [0.0046, 0.046, 0.46, 4.2]}, "c": {"300 K": [0.0006, 0.006, 0.058, 0.48], "600 K": [0.00041, 0.0041, 0.041, 0.38], "900 K": [0.00034, 0.0033, 0.033, 0.32]}}, "fermi_level_below_the_valence_band_top_eV": {"300 K": [-0.17, -0.11, -0.05, 0.02], "600 K": [-0.39, -0.27, -0.15, -0.03], "900 K": [-0.63, -0.45, -0.27, -0.09]}, "conductivity_mass_in_electron_masses": {"300 K": [3.6, 3.6, 3.7, 4.6], "600 K": [6.3, 6.3, 6.4, 7.1], "900 K": [8.8, 8.9, 8.9, 9.6]}, "seebeck_mass_in_electron_masses": {"300 K": [6.0, 6.0, 5.9, 5.4], "600 K": [5.1, 5.1, 5.1, 4.9], "900 K": [4.5, 4.5, 4.5, 4.3]}, "highest_power_factor_over_relaxation_time_1e10_W_per_m_K2_s": {"300 K": 13, "600 K": 16, "900 K": 16}, "doping_at_that_power_factor_per_cm3": {"300 K": 5e+20, "600 K": 1e+21, "900 K": 1e+21}, "seebeck_coefficient_at_that_power_factor_microvolt_per_K": {"300 K": 186, "600 K": 202, "900 K": 234}, "gap_of_these_bands_eV": 4.7}, "structure": {"cell": {"a": 5.698, "c": 27.456}, "sites": [["Ba", "6c", 0, 0, 0.1338], ["La", "6c", 0, 0, 0.293], ["Zn", "3a", 0, 0, 0], ["W", "6c", 0, 0, 0.4185], ["O", "18f", 0.0084, 0.4662, 0.1175], ["O", "18f", 0.0283, 0.4476, 0.2949]], "relaxed_in": "r²SCAN", "starting_structure": "a calculated one from the Open Quantum Materials Database"}, "ground_state": {"method": "r²SCAN", "program": "dft", "energy_above_hull_meV_per_atom": 4, "magnetic_order": "none"}, "notes_on_the_results": {"notes": ["The bands are r²SCAN's, corrected by a fit to HSE06's own levels at 34 k-points. Near the edges the fit misses a point that is left out of it by about 5 meV, on average.", "The bands have a gap of 4.70 eV, against a gap of 3.59 eV in r²SCAN with spin–orbit coupling. HSE06 places f bands only roughly, so these results would be unreliable if the narrow f bands of La lay near a band edge, which this calculation doesn't tell.", "Within 0.3 eV of their top, the valence bands have maxima at the zone-boundary point k = (0.5, 0, 0.5) (3 valleys) and at the zone-boundary point k = (0, 0.5, 1) (3 valleys, 0.11 eV lower). Here k is in the reciprocal axes of the conventional cell. Valleys with a barrier of under 15 meV between them count as one. Where two bands cross, the interpolation can make the crossing look like a valley.", "The sums count the calculated bands' states within 1.2 eV of the band edges, with BoltzTraP2's limit on the Fermi function's argument (fd._FD_XMAX) set to 60. For the second set, our script finds the mean squared velocity at each energy in bins of 0.005 meV, on up to eight randomly shifted k-meshes.", "BoltzTraP2 interpolated the bands from 226 k-points that symmetry leaves distinct, and misses further points near the edges by about 1 meV. The crystal's lattice planes lie up to 9.2 Å apart, so each k-point near a band edge was put on a line of 16 across the zone, at right angles to those planes. As a check, the sums were repeated with lines of half as many, and with a Fourier series that is smoother from one line to the next, each time with other random shifts. That changes the given tables of Seebeck coefficients and conductivities by 4% or less, with a coefficient's size taken as at least 86 μV/K and at most 500.", "The highest power factor is sought among the dopings of 10¹⁷ to 10²¹ per cm³ that give the coefficient the carriers' own sign, and leave the Fermi level within 0.5 eV of the gap. At 600 and 900 K it is still rising at one of those limits."]}, "run_times": {"this_property": ["r²SCAN+SOC single point with band energies, 6 runs (19 atoms, 32 k-points): from 12 s (bands at 4 k-points) to 42 s (bands at 74 k-points) on 16 vCPUs, summing to 3.0 min.", "Gaussian-process model of a hybrid's correction to the bands, 3 runs: 1 to 2 s each on 4 vCPUs (Intel Xeon), summing to 4 s.", "HSE06+SOC single point with band energies, 2 runs (19 atoms, 16 k-points, light settings): 2.9 min (bands at 12 k-points) and 4.3 min (bands at 18 k-points) on 16 vCPUs (AMD EPYC).", "BoltzTraP2, band interpolation and Boltzmann transport, 3 runs (19 atoms, 17 bands): from 23 s to 25 s (both of those: 226 irreducible k-points) on 4 vCPUs (AMD EPYC), summing to 71 s.", "BoltzTraP2, band interpolation and search for valleys (19 atoms, 17 bands, 84 irreducible k-points): 4 s on 4 vCPUs (AMD EPYC).", "Together these used 2.8 vCPU-hours."]}}